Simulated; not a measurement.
{"formula": "Mo4MnSiB2", "space_group": "I4/mcm", "property": "electric field gradients and quadrupole couplings", "method": {"name": "r²SCAN", "program": "dft", "known_error": "In our tests on 74 crystals, none a known magnet or with a U, 83 quadrupole couplings lay typically 10% from the measured ones, but small ones can be far off, and in four salts with nearly degenerate d orbitals Fe's Mössbauer splittings were mostly 1.6 to 3 times too large."}, "notes": ["The gradients are for atoms at rest. Vzz is the tensor's principal value of largest size. A coupling is the size of eQVzz/h, for the isotope's tabulated quadrupole moment Q (Stone, IAEA, INDC(NDS)-0833, 2021).", "The remaining notes are on the crystal's structure and ground state.", "r²SCAN can give a metal moments that are too large, or that the real one lacks, and can choose the wrong order."], "caution": "Some of these results are doubtful; see the notes after them.", "structure": {"cell": {"a": 5.914, "c": 11.082}, "sites": [["Mo", "16l", 0.1688, 0.6688, 0.1364], ["Mn", "4c", 0, 0, 0], ["Si", "4a", 0, 0, 0.25], ["B", "8h", 0.3805, 0.8805, 0]], "relaxed_in": "r²SCAN", "starting_structure": "a guess, made by putting other elements into another crystal's structure, and relaxing or resizing it with learned potentials"}, "values": {"sites": {"Mo": {"Vzz_1e21_V_per_m2": -6.28, "asymmetry": 0.1, "isotope": "95Mo", "quadrupole_coupling_size_MHz": 3.34, "highest_NQR_line_MHz": 1.0}, "Mn": {"Vzz_1e21_V_per_m2": 0.92, "asymmetry": 0.87, "isotope": "55Mn", "quadrupole_coupling_size_MHz": 7.36, "highest_NQR_line_MHz": 1.99}, "Si": {"Vzz_1e21_V_per_m2": 1.77, "asymmetry": 0.03}, "B": {"Vzz_1e21_V_per_m2": 0.47, "asymmetry": 0.94, "Vzz_axis": "at right angles to c (towards a neighbouring B)", "isotope": "11B", "quadrupole_coupling_size_MHz": 0.459, "highest_NQR_line_MHz": 0.261}}}, "ground_state": {"method": "r²SCAN", "program": "dft", "energy_above_hull_meV_per_atom": 0, "magnetic_order": "antiferromagnetic"}, "notes_on_the_results": {"notes": ["By Löwdin's projections, B's p orbital along the axis of Vzz holds 0.81 electrons, and the two across it 0.92 each on average. These counts move charge from anions to cations, so they compare only between sites with like neighbours, and to about 0.03 electron. In our tests an imbalance of under 0.2 electron followed the gradient poorly.", "At Mo, Mn and Si, a coarser mesh of k-points may change the gradient by up to a quarter, or by 0.04 × 10²¹ V/m² where it is small.", "The gradients are those of the magnetic state, whose order, uneven filling of the orbitals or slight distortion can give a site a gradient or an asymmetry that the structure's symmetry forbids. Where it makes a site's atoms differ, the largest is given. Vzz runs from −6.28 to −6.07 at Mo. An NQR line leaves out the hyperfine field of that order, which would split it.", "Where the asymmetry is near 1, Vzz's sign and axis say little.", "The remaining notes are on the crystal's structure and ground state.", "A non-collinear magnetic order, of which none was calculated, is likely to be lower."]}, "run_times": {"this_property": ["r²SCAN single point with electric field gradients, 2 runs (32 atoms, spin-polarised): 44 s (128 k-points) and 59 s (288 k-points) on 16 vCPUs (AMD EPYC).", "r²SCAN single point (32 atoms, 240 k-points, spin-polarised): 79 s on 16 vCPUs (AMD EPYC).", "Together these used 49 vCPU-minutes."]}}